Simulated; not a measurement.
{"formula": "CrAsO4", "space_group": "Cmmm", "property": "band gap and magnetic moments under pressure", "method": {"name": "r²SCAN+U (U = 1 eV on Cr), from cells of slightly less and more volume with the shape and atoms relaxed, at 0 K", "program": "dft", "known_error": "In our tests of r²SCAN on nine mostly stiff crystals without moments, the gap's dE/d ln V was on average 1.0 eV from the measured one and its dE/dP 7 meV per GPa, though a soft crystal's error per GPa can be many times that, and those tests say nothing of a magnet's slopes."}, "notes": ["The remaining notes are on the crystal's structure and ground state.", "In our tests on oxides, the gap in r²SCAN with a U missed measured ones by 0.5 eV on average, and was about as often too wide as too narrow.", "r²SCAN+U can choose the wrong magnetic order, or give one to a crystal that really has none."], "values": {"gap_slope_with_pressure_meV_per_GPa": 18.1, "gap_slope_with_log_volume_eV": -4.29, "least_direct_gap_slope_with_log_volume_eV": -4.41, "log_moment_slope_with_log_volume": 0.17, "hydrostatic_bulk_modulus_GPa": 236}, "structure": {"cell": {"a": 6.166, "b": 6.41, "c": 2.89}, "sites": [["Cr", "2a", 0, 0, 0], ["As", "2c", 0.5, 0, 0.5], ["O", "4h", 0.21, 0, 0.5], ["O", "4i", 0, 0.3134, 0]], "relaxed_in": "r²SCAN+U (U = 1 eV on Cr)", "starting_structure": "a calculated one from the Alexandria database"}, "ground_state": {"method": "r²SCAN+U", "program": "dft", "energy_above_hull_meV_per_atom": 22, "band_gap_eV": 1.69, "magnetic_order": "antiferromagnetic"}, "notes_on_the_results": {"notes": ["With 2% less and more volume (steps of 0.02 in ln V), and the shape and atoms relaxed, in the same magnetic order, the pressure changes by +4.97 and −4.48 GPa, which is a bulk modulus of 236 GPa. Each 1% of volume changes a by 0.29%, b by 0.46% and c by 0.26%.", "The r²SCAN+U gap changes by +87 meV when squeezed and by −84 meV when stretched, so dE/d ln V is −4.29 eV and dE/dP is 18.1 meV per GPa.", "The least direct gap changes by +90 meV when squeezed and by −87 meV when stretched, so its dE/d ln V is −4.41 eV and its dE/dP is 18.7 meV per GPa.", "The integral of the spin density's size, which is 0.50 μB per atom, changes by −0.34% when squeezed and by +0.35% when stretched, so d ln m/d ln V is 0.17.", "The remaining notes are on the crystal's structure and ground state.", "The crystal lies 22 meV per atom above another structure of this formula, one from our own calculations in space group Pbcn."]}, "run_times": {"this_property": ["r²SCAN+U relaxation in a fixed cell, 6 runs (12 atoms, 360 k-points, spin-polarised): from 5 s (1 step) to 21 s (4 steps) on 16 vCPUs, summing to 72 s.", "r²SCAN+U single point with band energies, 3 runs (12 atoms, 360 k-points, bands at 59 k-points, spin-polarised): 5 to 6 s each on 16 vCPUs (AMD EPYC), summing to 17 s.", "Together these used 24 vCPU-minutes."]}}